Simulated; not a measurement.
{"material": "amorphous Hf₈₈Mg₁₂ oxide", "family": "amorphous high-κ oxides", "design": {"base": "Hf", "second": "Mg", "second_percent": 12, "third": null, "third_percent": 0, "fourth": null, "fourth_percent": 0, "nitrogen": 0}, "nominal_atomic_percent": {"Hf": 30.56, "Mg": 4.17, "O": 65.28}, "method": "One cell of this glass, which learned potentials quenched from the melt and DFT then relaxed. One cell's values scatter about the glass's. Springs kept the hot anions from pairing. So fast a quench leaves more disorder than a real glass has, and the composition may really crystallise or unmix. VASP then calculated the cells in r²SCAN+rVV10 at one k-point, without spin. A cell counts as relaxed if no force is over 0.15 eV/Å. A learned potential proposes how the ions follow a strain or a field, and directions in which it slides are pinned. That can leave one cell's modulus a fifth too high. The moduli are Voigt's averages, an upper bound. Neighbours are counted within 1.32 times the cation's usual distance to its three nearest anions, and their means are over the cations. The mean bond length averages each kind of bond's median. The formation energy is from the elements' crystals and molecules, whose runs had their own cutoff and k-meshes, with no correction. The electrons' responses are plain r²SCAN's. The spectrum is of independent electrons on a finer mesh, with the empty bands raised by HSE06's shift. Tauc's line is fitted where α is 30,000 to 200,000 per cm, and no gap is given where it ends well below the cells' lowest transitions. The index is at 633 nm, from ε∞ in a finite field, with that spectrum's dispersion.", "check_against_measurements": {"summary": "Against measurements on dense films and bulk glasses of oxides and oxynitrides, this method's mean error, and its root-mean-square error in a change, were: density 1% low and 5% (45 cases); Young's modulus 18% low and 21% (29 cases); index 1% high and 3% (34 cases); dielectric constant κ 3% low and 37% (76 cases); Tauc gap 13% low and 23% (31 cases, and 1 with no value). Over amorphous materials of all sorts, they were 1% high and 2% for 50 bond lengths, and 1% high and 13% for 53 coordination numbers. No formation energy or thermal conductivity was compared.", "properties": {"density": {"bar": "met", "least_change_taken_as_resolved": "12%"}, "Young's modulus": {"bar": "missed, with an error in a change of 21% (23% among films), against a bar of 11% and 64% for predicting no change", "least_change_taken_as_resolved": "26%"}, "refractive index": {"bar": "missed, with an error in a change of 4.1% among films, against a bar of 3.5% and 19% for predicting no change", "least_change_taken_as_resolved": "7%"}, "dielectric constant κ": {"bar": "missed, with an error in a change of 37% (45% among films), against a bar of 15% and 90% for predicting no change", "least_change_taken_as_resolved": "57%"}, "Tauc gap": {"bar": "missed, with an error in a change of 23%, against a bar of 9% and 39% for predicting no change", "least_change_taken_as_resolved": "26%"}, "mean bond length": {"bar": "missed, with an error in a change of 2.7% among films, against a bar of 2% and 22% for predicting no change", "least_change_taken_as_resolved": "4%"}, "mean coordination number": {"bar": "missed, with an error in a change of 13% (15% among films), against a bar of 10% and 69% for predicting no change", "least_change_taken_as_resolved": "17%"}}}, "atoms_in_the_cell": {"Hf": 30, "Mg": 4, "O": 64}, "density_g_per_cm3": 8.708, "youngs_modulus_gpa": 138.277, "mean_coordination": 6.088, "mean_bond_length_angstrom": 2.089, "formation_energy_ev_per_atom": -3.652, "bulk_modulus_gpa": 136.572, "shear_modulus_gpa": 51.935, "failures": [], "structure_from_the_learned_potential": {"cubic_cell_side_angstrom": 10.775, "positions_angstrom": {"Hf": [[3.812, 6.167, 9.417], [8.962, 7.767, 8.472], [4.787, 0.48, 0.096], [7.462, 0.844, 1.946], [3.406, 4.813, 5.801], [7.891, 3.882, 3.462], [9.35, 4.583, 6.406], [10.407, 10.205, 3.338], [0.81, 5.077, 9.043], [4.413, 2.558, 2.984], [0.993, 6.948, 6.716], [0.736, 7.553, 0.759], [5.312, 10.389, 4.519], [7.395, 0.367, 8.261], [5.518, 5.642, 2.948], [3.058, 8.126, 4.493], [10.031, 10.288, 10.476], [4.303, 1.45, 7.667], [10.645, 2.779, 2.037], [9.841, 6.421, 3.494], [9.182, 1.408, 5.776], [9.458, 2.517, 9.671], [4.299, 8.125, 1.211], [7.618, 8.524, 2.293], [0.992, 10.182, 7.08], [2.077, 2.64, 10.616], [8.642, 5.402, 0.319], [6.847, 4.194, 8.452], [2.515, 10.716, 2.467], [5.947, 6.894, 6.355]], "Mg": [[8.394, 9.07, 5.523], [2.494, 5.222, 2.387], [5.892, 3.831, 0.465], [1.504, 2.744, 7.067]], "O": [[8.871, 0.68, 3.828], [10.557, 2.939, 6.12], [8.524, 2.512, 2.096], [5.926, 3.701, 3.688], [7.782, 10.759, 6.334], [10.22, 8.318, 10.107], [2.327, 0.913, 7.158], [3.593, 1.711, 9.645], [6.309, 2.329, 7.977], [0.45, 10.547, 8.943], [7.935, 6.333, 9.518], [2.127, 8.67, 6.37], [1.576, 9.383, 3.777], [6.238, 9.967, 1.232], [4.074, 9.357, 3.091], [7.129, 4.888, 1.654], [7.561, 7.972, 6.928], [9.117, 1.411, 7.902], [0.829, 6.584, 2.528], [10.198, 6.1, 7.869], [0.752, 2.99, 8.98], [3.597, 0.915, 3.899], [2.566, 4.532, 9.983], [4.816, 8.431, 5.462], [10.32, 6.102, 5.4], [7.279, 5.3, 6.8], [0.587, 9.586, 1.372], [4.406, 4.408, 1.738], [5.503, 0.082, 9.067], [0.767, 1.104, 2.88], [9.408, 8.448, 3.861], [10.649, 10.768, 5.504], [1.611, 4.806, 6.995], [8.878, 10.059, 1.692], [8.213, 3.19, 5.318], [3.729, 6.809, 2.861], [10.715, 5.961, 10.608], [2.648, 7.088, 0.469], [6.127, 1.132, 3.449], [8.959, 7.033, 1.633], [9.943, 3.813, 0.373], [5.847, 1.933, 1.042], [5.293, 4.746, 9.592], [5.085, 0.313, 6.305], [9.941, 4.368, 3.18], [4.891, 7.608, 10.17], [3.18, 3.88, 4.038], [6.954, 9.222, 4.016], [3.267, 1.609, 1.39], [1.937, 6.767, 8.586], [7.64, 3.622, 10.223], [6.074, 7.324, 1.916], [8.389, 0.957, 10.437], [3.396, 9.908, 0.707], [5.07, 5.776, 4.944], [2.26, 6.413, 5.131], [3.689, 3.175, 6.881], [7.797, 5.885, 3.941], [10.362, 8.508, 7.061], [1.582, 3.646, 1.571], [9.018, 3.963, 8.265], [4.45, 6.153, 7.435], [0.226, 1.53, 0.274], [8.375, 9.607, 9.096]]}}, "structure_relaxed_by_dft": {"cubic_cell_side_angstrom": 10.728, "positions_angstrom": {"Hf": [[3.684, 6.203, 9.437], [8.822, 7.785, 8.464], [4.762, 0.533, 0.194], [7.469, 0.771, 1.898], [3.372, 4.814, 5.807], [7.897, 4.019, 3.356], [9.378, 4.521, 6.491], [10.42, 10.082, 3.243], [0.72, 4.933, 8.906], [4.542, 2.555, 3.045], [0.925, 6.974, 6.68], [0.663, 7.446, 0.699], [5.546, 10.313, 4.67], [7.047, 0.291, 7.915], [5.467, 5.687, 2.895], [3.1, 8.136, 4.526], [9.909, 10.202, 10.532], [4.154, 1.41, 7.727], [10.53, 2.643, 1.975], [10.016, 6.337, 3.436], [9.036, 1.434, 5.59], [9.686, 2.2, 9.397], [4.303, 8.205, 1.193], [7.728, 8.155, 2.455], [0.789, 10.189, 7.05], [2.106, 2.678, 10.674], [8.657, 5.207, 0.168], [6.542, 4.195, 8.417], [2.649, 0.069, 2.674], [5.934, 6.841, 6.335]], "Mg": [[8.549, 8.924, 5.549], [2.515, 5.137, 2.431], [5.88, 3.819, 0.478], [1.527, 2.682, 6.966]], "O": [[8.924, 0.701, 3.611], [10.494, 2.762, 6.135], [8.403, 2.569, 2.117], [5.966, 3.796, 3.71], [7.666, 10.656, 5.994], [10.275, 8.339, 9.87], [2.261, 0.81, 7.173], [3.61, 1.813, 9.675], [6.042, 2.358, 7.915], [10.642, 0.22, 8.77], [7.861, 6.333, 9.485], [2.002, 8.717, 6.332], [1.627, 9.334, 3.728], [6.056, 10.025, 1.203], [4.203, 9.397, 3.249], [7.129, 4.915, 1.559], [7.494, 7.958, 6.891], [8.582, 1.604, 7.7], [1.001, 6.534, 2.508], [10.102, 6.206, 7.818], [0.965, 2.826, 8.923], [3.711, 1.005, 4.095], [2.447, 4.591, 10.012], [4.795, 8.413, 5.618], [10.264, 5.965, 5.371], [7.348, 5.208, 6.829], [0.446, 9.421, 1.35], [4.394, 4.404, 1.744], [5.371, 0.09, 9.088], [0.825, 1.05, 2.895], [9.525, 8.329, 3.885], [10.532, 10.722, 5.428], [1.472, 4.744, 6.907], [8.73, 9.786, 1.69], [8.249, 3.28, 5.196], [3.725, 6.864, 2.833], [10.635, 5.854, 10.497], [2.617, 7.161, 0.41], [6.199, 1.111, 3.516], [9.184, 6.918, 1.554], [9.909, 3.548, 0.232], [5.849, 1.986, 1.133], [5.111, 4.736, 9.655], [5.251, 0.226, 6.542], [9.939, 4.356, 3.067], [4.843, 7.65, 10.104], [3.232, 3.907, 4.047], [6.998, 9.012, 4.076], [3.328, 1.687, 1.523], [1.91, 6.714, 8.458], [7.542, 3.631, 9.991], [6.058, 7.328, 1.828], [8.512, 0.993, 10.66], [3.312, 9.961, 0.844], [5.035, 5.807, 4.902], [2.257, 6.422, 5.158], [3.559, 3.118, 6.838], [7.759, 6.147, 3.715], [10.179, 8.545, 6.95], [1.498, 3.613, 1.67], [9.541, 4.009, 8.415], [4.524, 5.97, 7.444], [0.405, 1.391, 0.315], [8.171, 9.666, 8.987]]}}, "run_times": ["melt and quench on the learned potential PET-MAD-S 1.6 (with VASP's single points, to correct its pressure), 6 runs (98 to 101 atoms): 4,828 to 11,473 s each on 4 vCPUs (AMD EPYC).", "r²SCAN+rVV10 relaxation in VASP, 6 runs (98 to 101 atoms): 260 to 1,437 s each on 16 vCPUs (AMD EPYC, Intel Xeon).", "r²SCAN response to a field in VASP, 4 runs (98 to 101 atoms): 741 to 1,933 s each on 16 vCPUs (AMD EPYC, Intel Xeon).", "r²SCAN+rVV10 force constants in VASP, 4 runs (98 to 101 atoms): 508 to 919 s each on 16 vCPUs (AMD EPYC).", "r²SCAN+rVV10 elastic constants in VASP, 6 runs (98 to 101 atoms): 874 to 1,137 s each on 16 vCPUs (AMD EPYC, Intel Xeon).", "HSE06 levels in VASP, 4 runs (98 to 101 atoms): 220 to 315 s each on 16 vCPUs (AMD EPYC).", "r²SCAN optical spectrum in VASP, 4 runs (98 to 101 atoms): 476 to 758 s each on 16 vCPUs (AMD EPYC)."]}